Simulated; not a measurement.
{"formula": "LaHBrCl", "space_group": "R3m", "property": "refractive index and optical absorption", "method": {"name": "r²SCAN+rVV10 by independent particles, moved to HSE06's gap, without excitons, local fields, phonons or spin–orbit coupling", "program": "dft", "known_error": "In our tests on 54 crystals with direct gaps over 1.2 eV, it missed the refractive index measured below the gap by 3% on average, while Abbe numbers were about a quarter too high, and absorption near the edge was often only half the measured."}, "notes": ["Local fields would lower the index and the absorption most for light polarised perpendicular to its layers. In our tests on four layered semiconductors, that index less the one within the layers was 0.2 to 0.6 too high, so a large birefringence may be half the real one, and a small one many times too small or of the wrong sign. r²SCAN+rVV10 misplaces the f levels of La, so the transitions from or to them are unreliable.", "The onsets rest on HSE06's gap, which is too narrow in such halides, and leave out excitons, which lower a real edge and so take back part of that error. In our tests on five, that gap lay from 1.5 eV under the measured edge of absorption to 0.3 above it.", "Coordinates of k are in the reciprocal axes of the conventional cell.", "The remaining notes are on the crystal's structure and ground state.", "The gap of a halide in r²SCAN+rVV10 is typically 25 to 35% too narrow, by our tests."], "caution": "Some of these results are doubtful; see the notes after them.", "values": {"refractive_index_at_long_wavelengths": 1.98, "electronic_permittivity": 3.91, "refractive_index_at_589_nm": 2.03, "refractive_index_at_589_nm_by_polarisation": {"across c": 2.06, "along c": 1.95}, "birefringence_at_long_wavelengths": 0.101, "birefringence_at_589_nm": 0.114, "abbe_number": 28, "onset_of_direct_absorption_at_1_per_μm_eV": 5.25, "onset_above_band_gap_eV": 0.02, "onset_of_direct_absorption_at_10_per_μm_eV": 5.4, "direct_absorption_at_589_nm_per_μm": 0, "efficiency_of_an_ideal_solar_cell_0.5_μm_thick_by_direct_absorption_percent": 0.0}, "structure": {"cell": {"a": 4.068, "c": 20.093}, "sites": [["La", "3a", 0, 0, 0], ["H", "3a", 0, 0, 0.3344], ["Br", "3a", 0, 0, 0.7649], ["Cl", "3a", 0, 0, 0.5798]], "relaxed_in": "r²SCAN+rVV10", "starting_structure": "a calculated one from the Alexandria database"}, "ground_state": {"method": "r²SCAN+rVV10", "program": "dft", "energy_above_hull_meV_per_atom": 0, "magnetic_order": "none"}, "notes_on_the_results": {"notes": ["Every transition is moved up by 0.78 eV, which makes the least direct gap 5.23 eV, as in HSE06. That is also its band gap.", "The transition across r²SCAN+rVV10's least direct gap, at the zone-boundary point k = (0, 0, 1.5), is weak: its Kane energy 2|p|²/m is 0.02 eV, as a mean over polarisations (0.00 across c and 0.07 along c). The first transition at that point whose mean Kane energy is 1 eV or more lies 0.26 eV higher.", "Some polarisation reaches 1 per μm at 5.24 eV, and at 5.34 eV all of them do, a spread of 0.10 eV. By axis, it is first reached at 5.24 eV across c and 5.34 eV along c.", "Up to 12 eV, the mean ε₂, smoothed by 0.1 eV, has peaks of 6.4 at 5.6 eV, 4.7 at 6.3 eV, 6.5 at 7.2 eV and 7.9 at 8.8 eV.", "Spin–orbit coupling, which is left out, narrows the band gap by 0.09 eV, and may move the onsets by as much."]}, "run_times": {"this_property": ["HSE06 single point with band energies (4 atoms, 64 k-points, bands at 7 k-points): 9 s on 16 vCPUs (AMD EPYC).", "r²SCAN+rVV10 single point with independent-particle optics (4 atoms, 196 k-points, 44 bands, k·p interpolation between the k-points): 16 s on 4 vCPUs (AMD EPYC).", "r²SCAN+rVV10 single point with independent-particle optics (4 atoms, 196 k-points, 1 k-point for the optics, 22 empty bands): 15 s on 4 vCPUs (AMD EPYC).", "Together these used 4.5 vCPU-minutes."]}}